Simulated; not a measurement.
{"material": "amorphous SiO₂/largely crystalline HfO₂ with an oxide layer of Al, at 3.6×10¹⁴ cations/cm²", "family": "thinner and thicker dipole layers between amorphous silica and largely crystalline hafnia", "design": {"dopant": "Al", "codopant": null, "share": 50, "cations": 4}, "added_cations_1e14_per_cm2": {"Al": 3.63}, "method": "Learned potentials made this structure. NEP89 quenched the two films, and PET-MAD relaxed them, and then, with every mass set to 25 u, melted the middle of the stack at 5000 K, held it at 3200 K for 4.5 ps, cooled it to 1400 K in 9 ps and then to 100 K, and relaxed it. r²SCAN at 500 eV (PAW, Γ point, dipole correction) then relaxed it for up to 12 steps, towards 0.12 eV/Å. Atoms tagged 0 stayed where the potentials put them, and those tagged 2 moved as one body. The undoped stacks' and crystalline oxides' values were calculated beforehand in the DFT code, with the same PAW files. A threshold shift is the vacuum step of a blank, which is the same stack with a layer of HfO₂, less this stack's. The blank's layer has as many cations as this one. What HSE06 adds to the blank is taken from a blank with eight. No cell was tested for whether bonds still join the silica to the hafnia.", "check_against_measurements": "At this dose the method failed its check. With La, Al and Y, mean shifts from the blank were 0.165 V off, where predicting no shift gives 0.166, though the three came out in the measured order. From the stack with no layer, which wasn't the check's zero, they were 0.05 V off. The measured values were interpolated or scaled from other doses, and the other elements and quantities are unchecked at this one. Measured with Al alone, in other stacks: +40 mV for each 10¹⁴/cm² (Suarez-Segovia et al., IEEE Electron Device Letters), and +0.12 V for 0.56 nm of its oxide (Zheng et al., IEEE Transactions on Electron Devices, 2022).", "limits": "There is no silicon channel, gate metal or fixed charge, and the layer was put at the interface by hand. The potentials have no explicit long-range electrostatics. PET-MAD's energies favour large dipoles more than r²SCAN's do, so it probably exaggerates differences between layers. The slab's free faces can set its gap. The melt's height is fixed by an assumed volume for each oxide, which the added thickness mostly repeats.", "note": "This is one small glass. Its step scatters from glass to glass by 0.6 to 1.2 V, depending on the layer, so only the mean of many is a prediction. A state's shares are as the DFT code divides it among the atoms, and another division would give other shares.", "zero_of_the_shifts": "The blank only adds HfO₂ to HfO₂, which should shift nothing, yet its vacuum step lies 0.21 ± 0.05 V from that of the stack with no layer, for an unknown cause. So the zero of these shifts is unsure by about that much, and those from the blank were mostly more negative than the measured ones.", "threshold_shift_of_all_cells_V": {"mean": 0.254, "standard_error": 0.081, "cells": 128, "mean_from_the_stack_with_no_layer": 0.468}, "r2SCAN": {"vacuum_step_hafnia_less_silica_eV": -1.978, "slab_gap_eV": 3.761, "highest_filled_state_shares": {"Si": 0.01, "O": 0.94, "Hf": 0.01, "Al": 0.04}, "lowest_empty_state_shares": {"Si": 0.0, "O": 0.4, "Hf": 0.59, "Al": 0.01}, "threshold_shift_V": 0.797, "largest_force_left_eV_per_angstrom": 0.366, "dopants": {"Al": {"effective_coordination_number": 3.73, "oxygen_bond_angstrom": 1.783, "share_of_its_oxygens_on_Si": 0.15, "share_of_its_oxygens_on_Hf": 0.85}}, "Si_O_Si_bridges": 44, "oxygens_on_one_Si": 8, "O_O_bonds": 0}, "structure_from_the_learned_potentials": {"cell_angstrom": [10.5, 10.5, 28.0], "elements": "Si O O O O O O O O O Si Si O Si O O O O O Si O O Si Si Si O O Si O O O O O Si Si Si Si O O O Si O Si O O Si O Si O O O O O O O Si Si O O Si O Si Si O O Si O O O O O Si Hf Hf O Hf Hf O O O Hf O Hf O O O O O O O O O O O Hf Hf O O O O O O O O O O O Hf O O O Hf O Hf Hf O Hf O O Hf O Hf Hf O O Hf O O Hf O O Hf Hf O Hf O O O Hf O Hf O O Hf O O O Al O Al O Al O Al", "tags": "0100100000001111101000011001101000111101010101101010101100100110000111101112121222122222222111221122211212211212121112121222111221112121111212211111111111", "positions_angstrom": [[1.001, 0.464, 6.479], [0.661, 9.142, 10.141], [0.733, 9.462, 5.853], [10.414, 1.648, 6.138], [2.58, 8.504, 11.842], [9.079, 9.995, 8.816], [3.467, 5.588, 7.692], [7.79, 6.24, 5.491], [2.524, 7.428, 5.866], [0.857, 7.606, 7.804], [3.625, 1.691, 6.943], [9.263, 5.832, 6.074], [10.012, 2.084, 12.915], [3.702, 9.091, 12.84], [7.352, 1.233, 12.755], [6.784, 3.622, 12.068], [6.354, 5.951, 12.159], [1.061, 4.887, 8.041], [0.809, 10.348, 12.438], [0.24, 6.236, 8.434], [2.949, 3.075, 7.43], [9.174, 3.035, 8.171], [0.988, 7.881, 6.202], [7.525, 5.066, 11.532], [2.294, 3.934, 11.442], [4.939, 6.402, 5.543], [7.831, 2.153, 6.113], [0.52, 1.394, 11.882], [0.004, 6.318, 10.002], [4.55, 7.909, 7.623], [5.368, 1.646, 10.712], [6.599, 3.22, 8.171], [0.977, 0.293, 8.085], [2.572, 4.368, 8.304], [6.807, 2.034, 11.486], [0.05, 10.411, 9.35], [10.451, 6.085, 11.595], [7.212, 9.09, 10.683], [10.41, 6.859, 5.481], [5.133, 8.439, 12.402], [3.802, 6.824, 6.658], [7.896, 2.232, 10.288], [9.294, 2.764, 6.547], [7.792, 4.8, 9.938], [5.089, 1.95, 6.275], [5.659, 8.565, 10.883], [2.715, 4.15, 9.882], [7.906, 3.385, 9.148], [1.799, 2.384, 11.596], [3.947, 0.714, 8.176], [3.705, 0.174, 12.924], [9.305, 6.053, 7.698], [10.443, 1.145, 10.377], [6.349, 5.993, 7.653], [1.1, 4.974, 11.935], [3.161, 8.376, 15.848], [7.565, 9.588, 9.147], [6.233, 4.165, 5.716], [0.202, 7.576, 12.236], [6.339, 5.727, 6.046], [6.504, 0.295, 8.921], [5.016, 0.552, 9.479], [1.024, 8.896, 11.695], [2.498, 0.951, 6.031], [7.126, 8.416, 8.128], [6.422, 2.822, 6.584], [9.533, 4.225, 5.822], [9.004, 5.501, 12.084], [5.574, 7.24, 9.938], [3.584, 4.263, 12.323], [4.623, 9.663, 10.214], [5.906, 7.376, 8.358], [1.911, 3.028, 18.343], [8.892, 3.51, 17.752], [5.01, 2.653, 13.993], [8.844, 6.988, 22.09], [5.382, 7.911, 18.449], [1.84, 8.243, 20.506], [3.633, 6.798, 18.627], [1.843, 0.268, 20.7], [3.592, 9.655, 20.989], [5.342, 8.243, 20.508], [5.29, 4.649, 13.374], [0.096, 5.839, 22.513], [3.592, 3.032, 22.46], [8.843, 5.516, 20.704], [0.093, 8.278, 22.462], [5.341, 2.992, 20.504], [7.088, 3.031, 22.46], [7.092, 8.281, 22.465], [3.594, 0.592, 22.514], [5.147, 3.564, 16.645], [3.658, 4.212, 18.773], [8.927, 3.063, 15.849], [3.593, 4.404, 20.989], [0.093, 9.653, 20.992], [2.552, 6.992, 16.429], [3.301, 8.439, 14.29], [0.093, 3.03, 22.458], [7.092, 0.591, 22.519], [1.843, 2.993, 20.504], [6.743, 9.536, 18.75], [0.11, 3.852, 18.731], [3.593, 5.841, 22.516], [7.033, 6.912, 18.916], [8.842, 8.243, 20.508], [5.344, 0.267, 20.7], [8.676, 1.699, 14.327], [3.969, 1.02, 15.582], [5.342, 5.518, 20.701], [4.508, 8.909, 16.63], [7.092, 9.654, 20.994], [6.712, 4.889, 14.746], [1.844, 6.988, 22.088], [5.279, 2.789, 18.495], [5.592, 6.391, 16.874], [3.494, 0.282, 17.398], [8.842, 0.267, 20.705], [3.548, 9.398, 18.903], [5.343, 1.738, 22.088], [8.481, 5.541, 17.186], [8.842, 1.739, 22.089], [5.342, 6.988, 22.09], [7.091, 5.842, 22.514], [3.494, 1.733, 18.752], [0.019, 10.476, 17.056], [5.611, 1.059, 17.545], [0.093, 0.591, 22.515], [1.844, 1.74, 22.087], [2.15, 4.126, 16.628], [8.974, 1.197, 17.85], [1.837, 7.894, 18.45], [7.091, 4.404, 20.989], [2.147, 2.506, 14.219], [0.094, 4.404, 20.988], [1.983, 9.361, 16.597], [7.096, 3.692, 18.68], [8.786, 8.933, 17.121], [7.485, 0.07, 17.192], [1.845, 5.518, 20.698], [8.867, 7.397, 18.447], [3.589, 8.282, 22.459], [8.842, 2.993, 20.506], [3.818, 5.419, 17.012], [0.35, 9.427, 18.786], [1.484, 1.329, 17.326], [0.271, 6.745, 18.492], [5.466, 2.044, 15.619], [3.787, 5.143, 14.863], [6.962, 5.467, 16.301], [6.97, 1.117, 15.494], [3.559, 1.563, 13.894], [9.583, 0.257, 15.33], [2.503, 3.975, 14.911]]}, "structure_after_r2SCAN": {"cell_angstrom": [10.5, 10.5, 28.0], "elements": "Si O O O O O O O O O Si Si O Si O O O O O Si O O Si Si Si O O Si O O O O O Si Si Si Si O O O Si O Si O O Si O Si O O O O O O O Si Si O O Si O Si Si O O Si O O O O O Si Hf Hf O Hf Hf O O O Hf O Hf O O O O O O O O O O O Hf Hf O O O O O O O O O O O Hf O O O Hf O Hf Hf O Hf O O Hf O Hf Hf O O Hf O O Hf O O Hf Hf O Hf O O O Hf O Hf O O Hf O O O Al O Al O Al O Al", "tags": "0100100000001111101000011001101000111101010101101010101100100110000111101112121222122222222111221122211212211212121112121222111221112121111212211111111111", "positions_angstrom": [[1.001, 0.464, 6.479], [0.663, 9.115, 10.118], [0.733, 9.462, 5.853], [10.414, 1.648, 6.138], [2.594, 8.424, 11.757], [9.079, 9.995, 8.816], [3.467, 5.588, 7.692], [7.79, 6.24, 5.491], [2.524, 7.428, 5.866], [0.857, 7.606, 7.804], [3.625, 1.691, 6.943], [9.263, 5.832, 6.074], [10.011, 1.987, 12.927], [3.702, 8.97, 12.795], [7.336, 1.154, 12.686], [6.806, 3.579, 12.049], [6.266, 5.892, 12.082], [1.061, 4.887, 8.041], [0.864, 10.3, 12.425], [0.24, 6.236, 8.434], [2.949, 3.075, 7.43], [9.174, 3.035, 8.171], [0.988, 7.881, 6.202], [7.496, 5.052, 11.504], [2.206, 3.929, 11.458], [4.939, 6.402, 5.543], [7.831, 2.153, 6.113], [0.534, 1.341, 11.88], [-0.037, 6.357, 9.991], [4.55, 7.909, 7.623], [5.354, 1.66, 10.688], [6.599, 3.22, 8.171], [0.977, 0.293, 8.085], [2.572, 4.368, 8.304], [6.81, 2.003, 11.445], [0.051, 10.391, 9.341], [10.391, 6.102, 11.574], [7.218, 9.084, 10.681], [10.41, 6.859, 5.481], [5.155, 8.37, 12.381], [3.802, 6.824, 6.658], [7.906, 2.219, 10.269], [9.294, 2.764, 6.547], [7.787, 4.798, 9.925], [5.089, 1.95, 6.275], [5.668, 8.555, 10.868], [2.742, 4.187, 9.924], [7.906, 3.385, 9.148], [1.765, 2.367, 11.539], [3.947, 0.714, 8.176], [3.729, 0.044, 12.917], [9.305, 6.053, 7.698], [10.424, 1.096, 10.393], [6.349, 5.993, 7.653], [0.978, 4.935, 11.881], [3.166, 8.181, 15.761], [7.565, 9.588, 9.147], [6.233, 4.165, 5.716], [0.2, 7.568, 12.241], [6.339, 5.727, 6.046], [6.504, 0.295, 8.921], [5.012, 0.547, 9.466], [1.044, 8.858, 11.66], [2.498, 0.951, 6.031], [7.126, 8.416, 8.128], [6.422, 2.822, 6.584], [9.533, 4.225, 5.822], [8.936, 5.559, 12.074], [5.574, 7.231, 9.931], [3.305, 4.241, 12.629], [4.634, 9.663, 10.22], [5.906, 7.376, 8.358], [2.012, 2.841, 18.17], [8.931, 3.195, 17.774], [4.994, 2.571, 13.993], [8.935, 6.722, 22.003], [5.462, 7.674, 18.367], [1.931, 7.976, 20.419], [3.674, 6.603, 18.559], [1.934, 0.002, 20.614], [3.684, 9.389, 20.903], [5.433, 7.977, 20.421], [5.368, 4.606, 13.374], [0.187, 5.572, 22.427], [3.683, 2.766, 22.374], [8.934, 5.25, 20.617], [0.184, 8.012, 22.376], [5.432, 2.726, 20.418], [7.18, 2.764, 22.373], [7.183, 8.015, 22.378], [3.685, 0.326, 22.427], [5.582, 3.44, 16.556], [3.77, 4.002, 18.656], [8.725, 2.841, 15.837], [3.684, 4.137, 20.902], [0.184, 9.387, 20.905], [2.546, 6.81, 16.364], [3.256, 8.255, 14.197], [0.184, 2.764, 22.372], [7.183, 0.325, 22.432], [1.934, 2.727, 20.418], [6.781, 9.294, 18.587], [0.204, 3.605, 18.608], [3.684, 5.575, 22.43], [7.092, 6.68, 18.917], [8.933, 7.977, 20.421], [5.436, 0.001, 20.613], [8.652, 1.514, 14.284], [4.049, 0.891, 15.574], [5.433, 5.251, 20.614], [4.53, 8.687, 16.518], [7.183, 9.387, 20.907], [6.812, 4.847, 14.621], [1.935, 6.722, 22.001], [5.371, 2.594, 18.411], [5.678, 6.135, 16.872], [3.543, 0.067, 17.332], [8.933, 0.0, 20.618], [3.633, 9.185, 18.822], [5.434, 1.472, 22.001], [8.475, 5.227, 17.174], [8.934, 1.473, 22.002], [5.433, 6.722, 22.003], [7.182, 5.576, 22.427], [3.588, 1.548, 18.633], [0.076, 10.235, 16.998], [5.747, 0.895, 17.459], [0.184, 0.325, 22.428], [1.935, 1.474, 22.001], [2.38, 3.862, 16.417], [9.006, 0.955, 17.806], [1.88, 7.684, 18.375], [7.182, 4.138, 20.902], [2.167, 2.322, 14.187], [0.185, 4.138, 20.902], [2.017, 9.187, 16.502], [7.179, 3.486, 18.736], [8.9, 8.672, 17.09], [7.568, -0.193, 17.034], [1.936, 5.252, 20.611], [8.9, 7.043, 18.319], [3.68, 8.016, 22.373], [8.933, 2.726, 20.419], [3.849, 5.277, 16.941], [0.465, 9.237, 18.723], [1.527, 1.108, 17.283], [0.34, 6.512, 18.45], [5.574, 1.85, 15.557], [3.969, 5.106, 14.86], [6.912, 4.987, 16.303], [6.959, 0.784, 15.328], [3.575, 1.399, 13.916], [9.532, 0.064, 15.323], [2.723, 3.881, 14.56]]}, "run_times": ["melt and quench of 2 cells with the learned potential PET-MAD, 64 runs (154 atoms): 1,910 to 7,190 s each on 4 vCPUs (AMD EPYC, Intel Xeon).", "r²SCAN relaxation, 128 runs (154 atoms): 103 to 840 s each on 16 vCPUs (AMD EPYC, Intel Xeon).", "HSE06 single point, 4 runs (154 atoms): 361 to 595 s each on 16 vCPUs (AMD EPYC)."]}